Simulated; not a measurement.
{"formula": "CaMg2AsP", "space_group": "P3m1", "property": "dielectric response", "method": {"name": "r²SCAN perturbation theory, at 0 K", "program": "dft", "known_error": "In our tests against measurements, in r²SCAN, electronic permittivities of main-group and closed-shell compounds were typically 4% too high (65 crystals), and static ones under 20 were 4% off (85, mostly measured at room temperature)."}, "notes": ["The indices and the reflectance, at normal incidence, hold well below the gap and above the vibrations, and the polarisability is by Clausius and Mossotti's relation. A single permittivity is a mean over directions, and the single index and the reflectance follow from the mean electronic permittivity. The principal indices are listed lowest first, and the birefringence is their spread.", "Tensors have x along a and y in the plane of a and b, and a Born tensor is that of the atom at its site's listed position, with a row for each direction of the field. An element's sites are numbered in the structure's order.", "The listed frequencies are harmonic, at Γ and transverse, with each degenerate set given once. Stability away from Γ wasn't calculated.", "The static permittivity is for a cell that keeps its shape, so it leaves out any part from a piezoelectric strain.", "The remaining notes are on the crystal's structure and ground state.", "The gap in r²SCAN is typically 20 to 30% too narrow, by our tests."], "caution": "Some of these results are doubtful; see the notes after them.", "values": {"static_permittivity": 13.7, "electronic_permittivity": 7.34, "ionic_permittivity": 6.4, "refractive_index": 2.71, "principal_refractive_indices": [2.693, 2.693, 2.742], "birefringence": 0.049, "reflectance_below_the_gap": 0.212, "electronic_polarisability_Å3_per_formula_unit": 18.2, "static_permittivity_tensor": [[12.9, 0, 0], [0, 12.9, 0], [0, 0, 15.4]], "electronic_permittivity_tensor": [[7.25, 0, 0], [0, 7.25, 0], [0, 0, 7.52]], "born_charges_e": [{"site": "Ca", "mean": 2.37, "tensor": [[2.29, 0, 0], [0, 2.29, 0], [0, 0, 2.55]]}, {"site": "Mg1", "mean": 1.79}, {"site": "Mg2", "mean": 1.71, "tensor": [[1.74, 0, 0], [0, 1.74, 0], [0, 0, 1.63]]}, {"site": "As", "mean": -2.86, "tensor": [[-2.85, 0, 0], [0, -2.85, 0], [0, 0, -2.88]]}, {"site": "P", "mean": -3.01, "tensor": [[-2.97, 0, 0], [0, -2.97, 0], [0, 0, -3.09]]}], "infrared_active_frequencies_cm-1": [138, 163, 180, 238, 258, 283, 300, 312], "permittivity_that_each_adds": [0.34, 1.3, 1.7, 0.49, 0.0, 1.3, 0.41, 0.86], "other_optical_frequencies_cm-1": [], "highest_polar_longitudinal_frequency_cm-1": 363}, "structure": {"cell": {"a": 4.288, "c": 7.034}, "sites": [["Ca", "1a", 0, 0, 0], ["Mg", "1b", "1/3", "2/3", 0.3573], ["Mg", "1c", "2/3", "1/3", 0.626], ["As", "1b", "1/3", "2/3", 0.7464], ["P", "1c", "2/3", "1/3", 0.2509]], "relaxed_in": "r²SCAN", "starting_structure": "a calculated one from the Open Quantum Materials Database"}, "ground_state": {"method": "r²SCAN", "program": "dft", "energy_above_hull_meV_per_atom": 4, "magnetic_order": "none"}, "notes_on_the_results": {"notes": ["The k-mesh may be coarse for the vibrations. It wasn't refined further, since a small error in their forces would change the static permittivity by under 4%.", "Of the 6.40 that the ions add to the mean permittivity, 1.70 comes from the vibration at 180 cm⁻¹ (kinetic energy 52% As and 39% Ca), 1.30 from that at 163 cm⁻¹ (65% Ca, 18% P and 17% Mg) and 1.30 from that at 283 cm⁻¹ (77% Mg and 18% As). The lowest vibration that adds 0.1 or more is at 138 cm⁻¹ (43% As, 22% P, 20% Mg and 14% Ca), and adds 0.34. The polar vibrations' mean frequency, weighted by what each adds and taken over inverse squares, is 202 cm⁻¹.", "The lowest optical vibration's kinetic energy is 43% As, 22% P, 20% Mg and 14% Ca, and the highest one's 60% Mg and 40% P."]}, "run_times": {"this_property": ["r²SCAN DFPT Γ-point phonons, permittivity and Born charges with their ground state (5 atoms, 196 k-points, further k-points of its own for the field's response): 16 s on 16 vCPUs (AMD EPYC)."]}}